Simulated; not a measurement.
{"formula": "Ta2ZnGa2Al3", "space_group": "P-4m2", "property": "Bader charges", "method": {"name": "r²SCAN, with Bader's analysis of the density", "program": "our DFT code", "known_error": "In our tests on over 100 crystals, our DFT code's and VASP's mean charges of an element differed by 0.01 e in the median, and by about 0.3 e at most, in perchlorates, where our DFT code's match a calculation with all the electrons."}, "notes": ["Sites are numbered by element in the order of the structure's list, and are given only where an element's atoms differ by 0.05 e or more.", "A Bader charge is not an oxidation state: in a salt it's usually smaller, and in an alloy it also counts how the atoms share the space.", "Our own script averages the atoms' charges, and gives any maximum of the density on a bond between two like atoms of a non-metal or metalloid to those atoms.", "Electrons between the atoms, as in an electride, count as an atom's unless the density has a maximum there.", "The values leave out spin–orbit coupling."], "structure": {"cell": {"a": 3.784, "c": 8.624}, "sites": [["Ta", "2g", 0, 0.5, 0.2533], ["Zn", "1a", 0, 0, 0], ["Ga", "1b", 0.5, 0.5, 0], ["Ga", "1c", 0.5, 0.5, 0.5], ["Al", "1d", 0, 0, 0.5], ["Al", "2g", 0, 0.5, 0.7629]], "relaxed_in": "r²SCAN", "starting_structure": "a calculated one, made by putting other elements into a structure from the Materials Project or the Crystallography Open Database and relaxing it with the learned potential PET-OMat"}, "values": {"mean_charges_e": {"Ta": -0.28, "Zn": -0.33, "Ga": -0.72, "Al": 0.78}, "charges_of_unlike_sites_e": {"Ga1": -0.52, "Ga2": -0.91, "Al1": 0.82, "Al2": 0.75}, "mean_basin_volumes_Å3": {"Ta": 20.2, "Zn": 14.6, "Ga": 17.6, "Al": 11.1}}, "ground_state": {"method": "r²SCAN", "program": "our DFT code", "energy_above_hull_meV_per_atom": 58, "magnetic_order": "none"}, "run_times": {"this_property": ["Our DFT code, r²SCAN single point with Bader charges (8 atoms, 648 k-points): 70 s on 4 vCPUs (Intel Xeon)."]}}